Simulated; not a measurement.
{"property": "hyperfine couplings of a paramagnetic defect, as ESR and ENDOR would see them", "host": "β-Ga₂O₃", "formula": "Ga2O3", "defect": "Mn on a site of Ga", "symbol": "Mn_Ga", "charge": -1, "spin_S": "5/2", "lies_on": "site 2 of Ga's 2 kinds (6 O at a mean 2.00 Å in the crystal)", "method": "Every coupling is calculated by DFT, and not measured, in the plane-wave PAW program VASP 6.6.1 (a patched build), with the tensors as in Szász, Hornos, Marsman and Gali (Phys. Rev. B 88, 075202). Each is under its method's name: the screened hybrid HSE06; DD-PBE0, an unscreened hybrid with a share of 1/ε∞ = 0.265 of exact exchange (with ε∞ from r²SCAN in our DFT code); the meta-GGA r²SCAN; or the GGA PBEsol. With less exact exchange a trapped carrier tends to spread further. The cell has 170 sites, on r²SCAN's lattice from our DFT code, with one mean-value k-point, a cutoff of 405 eV and the PAW files Ga_d_GW, Mn_pv and O. The starting structure and the spin came from an earlier search over sites, shapes and spins, in r²SCAN and HSE06 in our DFT code. HSE06 relaxed it at that spin, aiming at forces under 0.05 eV/Å. Each method was then made self-consistent at that one structure and spin, from HSE06's orbitals. To show the one k-point's error, which is probably smaller in the hybrids, PBEsol was also run on a 2×2×2 Monkhorst–Pack mesh. The contact term includes VASP's perturbative term for the core's polarisation at Mn and O, which VASP finds with a GGA's potential in every method. It leaves out the frozen core's polarisation at Ga. No zero-field splitting is given, since this method can't give one for spins on heavier atoms or on separate anions. The calculation is scalar-relativistic, with no spin–orbit coupling, and so has no g shift and no orbital term. It has no vibrations either. Nuclear spins, moments and abundances are from EasySpin's table, after Stone (IAEA INDC(NDS)-0658 and 0650).", "lab_check": "For transition-metal guests' own nuclei, the method missed its check against 28 measured couplings: HSE06's median error in a coupling's size was 39%, with 8 within 30%. DD-PBE0's was 39%, r²SCAN's 51% and PBEsol's 48%. Even the 16 d³ and d⁵ ions of V to Fe, which have little orbital moment, were all too small in size in HSE06, by 30 to 57%. The 5 d⁷ and d⁸ ions of Co, Ni and Cu, whose orbital term is left out, were all too large, by 15 to 216%. For nuclei other than transition-metal guests' own, the method passed its check against 73 measured couplings of 45 centres: HSE06's median error in a coupling's size was 7%, with 65 within 30%. DD-PBE0's was 7%, r²SCAN's 10% and PBEsol's 19%. HSE06's median error in 16 measured quadrupole couplings' sizes was 8%, and 58 of 71 centres had the point group of their source's model. Signs weren't checked, and many of the measured values were read from abstracts or from others' tables. Another 8 measured centres have no finished calculation.", "known_error": "In tests in HSE06 on a few centres, the largest coupling of the atom with the most spin changed by up to 7% in a cell twice as large (5 centres, in SiC, AlN, Si₃N₄ and HfO₂), by up to 3% with a higher cutoff and finer grids (9 centres), and by under 1% when relaxed further (10). In the first two of those tests, weaker couplings changed by up to 11% and 6%. All of those were at the Γ point. For five more centres in smaller cells of InGaZnO₄, In₂O₃ and ZnO, three of them at a mean-value point, the higher cutoff and finer grids changed none by over 4%. In narrower gaps the spin reaches further, and the errors are larger: for Se⁺ in Si, in PBEsol, 512 sites on a mesh changed the nearest Si's coupling by about 20%, and a weaker one by over a factor of two. Each PAW file was tested on a few small radicals or free ions, against all-electron X2C in PySCF in the same functional, with the coupling's operator by our own code. Each isotope below has VASP's error in a for the worst test with s-like spin, and for the worst with pure p or d spin, whose a comes from polarisation alone, where there was such a test. Those errors are percentages of the all-electron HSE06 value, and a positive one lies on the side away from zero. With p or d spin, much of r²SCAN's and PBEsol's difference from HSE06 in a is this error in the core's treatment, so b and the atoms' spins compare the functionals more fairly. The field gradients weren't tested in that way. Quadrupole couplings of B, Zn, Ga, Ge and In may be somewhat off. Searching 47 defects again, with three times the random moves, found a state that was over 0.1 eV lower at 5 of their 154 stable charges (3%), all in oxides.", "definitions": "Couplings are for H = S·A·I, with the state's whole spin S, and include the sign of the isotope's magnetic moment. The isotropic part a is the contact term. The axial part b is half of the dipolar principal value of largest size, so an axial tensor has a + 2b along its axis and a − b across it. At g = 2, 28.0 MHz splits a line by 1 mT. Vzz is the electric field gradient's principal value of largest size, and η is |Vxx − Vyy|/|Vzz|. In the methods other than HSE06, b and Vzz are from the principal values whose axes lie nearest to HSE06's. An atom's spin is the net spin, in electrons, of all the space that is nearer to it than to any other atom, so a vacancy's is shared among its neighbours. The parts by angular momentum are those within its PAW sphere, which misses much of a diffuse orbital and can take in some of a neighbour's. Places are in Å from the defect's middle. They and the axes are in the Cartesian frame of the primitive cell below. A small v is a vacancy.", "notes": ["In PBEsol on the mesh a level is partly filled, or a filled one lies above an empty one, so there the state isn't a gapped ground state at this spin.", "Spin lies in the d shell of Mn. Except in high-spin d⁵ and octahedral d³, the missing orbital term can change its couplings by up to a factor of three, or even their sign."], "structure_in_HSE06": {"in_words": "One Mn lies on a 6-fold site of Ga, with 6 O at 2.06 to 2.25 Å.", "atoms_as_element_x_y_z_spin": ["Mn 0.00 0.00 0.00 4.63", "O -2.03 0.00 -0.31 0.06", "O 0.43 -1.67 -1.17 0.06", "O 0.43 1.67 -1.17 0.06", "O 1.99 0.00 0.83 0.05", "O -0.15 1.65 1.52 0.04", "O -0.14 -1.65 1.52 0.04"]}, "spin_on_all_atoms_by_element": {"HSE06": {"Ga": 0.03, "Mn": 4.63, "O": 0.34}, "DD-PBE0": {"Ga": 0.03, "Mn": 4.63, "O": 0.34}, "r²SCAN": {"Ga": 0.05, "Mn": 4.58, "O": 0.38}, "PBEsol": {"Ga": 0.08, "Mn": 4.47, "O": 0.46}, "PBEsol on the mesh": {"Ga": 0.09, "Mn": 4.45, "O": 0.47}}, "isotopes": {"⁵⁵Mn": {"I": "5/2", "γ/2π_MHz/T": 10.529, "Q_barn": 0.33, "natural_abundance_percent": 100.0, "tests_on_radicals": {"with pure d spin": {"all_electron_a_in_HSE06_MHz": -291, "VASP's_error_percent": {"HSE06": -9, "r²SCAN": 13, "PBEsol": 0}}}}, "¹⁷O": {"I": "5/2", "γ/2π_MHz/T": -5.774, "Q_barn": -0.0256, "natural_abundance_percent": 0.038, "tests_on_radicals": {"with s-like spin": {"all_electron_a_in_HSE06_MHz": -275, "VASP's_error_percent": {"HSE06": 3, "r²SCAN": 15, "PBEsol": 6}}, "with pure p spin": {"all_electron_a_in_HSE06_MHz": -58.8, "VASP's_error_percent": {"HSE06": 5, "r²SCAN": 69, "PBEsol": 19}}, "VASP's_error_in_b_in_HSE06_percent": 2}}, "⁶⁹Ga": {"I": "3/2", "γ/2π_MHz/T": 10.248, "Q_barn": 0.171, "natural_abundance_percent": 60.108, "tests_on_radicals": {"with s-like spin": {"all_electron_a_in_HSE06_MHz": 1783, "VASP's_error_percent": {"HSE06": -1, "r²SCAN": -3, "PBEsol": 0}}, "with pure p spin": {"all_electron_a_in_HSE06_MHz": -310, "VASP's_error_percent": {"HSE06": 22, "r²SCAN": 31, "PBEsol": 5}}, "VASP's_error_in_b_in_HSE06_percent": -2}}}, "about_the_shells": "No symmetry was imposed on the runs. The approximate point group has those of the crystal's operations that keep the nearby atoms within 0.07 Å (0.2 Å in a flexible network, if its bonds match), and the main spins and their couplings within 15%, in HSE06 or on a mesh if one was run. Spins and tensors are averaged over it, since the supercell and its k-point often have less symmetry than the defect. Where they split like nuclei by more than that, the group found is too low. A shell is the nuclei of one element that lie about as far from the defect's middle and whose principal values match within about 5% of the largest, by symmetry or by chance. Its values are their mean, and its place, neighbours and axis are those of one of them. Only the defect's own atoms, those with the most spin and the most strongly coupled are given, and none that lies nearly as close to the defect's image in the next cell. The values are for one frozen structure, whose spin can be gathered on fewer atoms than ESR finds. A real centre that hops or tunnels between like distortions shows their average, and one on another of the host's sites may differ.", "approximate_point_group": "Cs", "shells": [{"nucleus": "⁵⁵Mn", "count": 1, "role": "the defect's own and the one with the most spin in HSE06", "place_Å": "0.00 0.00 0.00", "neighbours": "6 O at 2.06 to 2.25 Å", "spin_on_each_atom": {"HSE06": 4.626, "DD-PBE0": 4.63, "r²SCAN": 4.575, "PBEsol": 4.467, "PBEsol on the mesh": 4.447}, "spin_in_its_sphere_in_HSE06": {"s": 0.02, "p": 0.024, "d": 4.522}, "isotropic_a_MHz": {"HSE06": -157, "DD-PBE0": -160, "r²SCAN": -130, "PBEsol": -129, "PBEsol on the mesh": -127}, "core's_part_of_a_in_HSE06_MHz": -237, "axial_b_MHz": {"HSE06": -1.02, "DD-PBE0": -1.06, "r²SCAN": -0.89, "PBEsol": -0.14, "PBEsol on the mesh": 0.28}, "principal_values_in_HSE06_MHz": [-160, -157, -156], "axis_of_b_in_HSE06": "-0.21 0.00 0.98", "quadrupole_coupling_eQVzz/h_MHz": {"HSE06": 25.5, "DD-PBE0": 25.4, "r²SCAN": 25.0, "PBEsol": 20.5, "PBEsol on the mesh": 18.7}, "η_in_HSE06": 0.03}, {"nucleus": "¹⁷O", "count": 1, "place_Å": "-2.03 0.00 -0.31", "from_the_nearest_atom_with_the_most_spin_Å": 2.06, "neighbours": "2 Ga at 1.80 Å and 1 Mn at 2.06 Å", "spin_on_each_atom": {"HSE06": 0.056, "DD-PBE0": 0.056, "r²SCAN": 0.061, "PBEsol": 0.068, "PBEsol on the mesh": 0.068}, "spin_in_its_sphere_in_HSE06": {"s": 0.005, "p": 0.019}, "isotropic_a_MHz": {"HSE06": -10.6, "DD-PBE0": -10.5, "r²SCAN": -13.2, "PBEsol": -13.2, "PBEsol on the mesh": -12.1}, "core's_part_of_a_in_HSE06_MHz": 0.55, "axial_b_MHz": {"HSE06": -0.86, "DD-PBE0": -0.86, "r²SCAN": -0.81, "PBEsol": -0.65, "PBEsol on the mesh": -0.68}, "principal_values_in_HSE06_MHz": [-12.3, -10.1, -9.3], "axis_of_b_in_HSE06": "0.99 0.00 0.10", "quadrupole_coupling_eQVzz/h_MHz": {"HSE06": 5.75, "DD-PBE0": 5.73, "r²SCAN": 5.64, "PBEsol": 5.72, "PBEsol on the mesh": 5.74}, "η_in_HSE06": 0.56}, {"nucleus": "¹⁷O", "count": 2, "place_Å": "0.43 -1.67 -1.17", "from_the_nearest_atom_with_the_most_spin_Å": 2.09, "neighbours": "2 Ga at 1.80 to 1.89 Å and 1 Mn at 2.09 Å", "spin_on_each_atom": {"HSE06": 0.06, "DD-PBE0": 0.06, "r²SCAN": 0.066, "PBEsol": 0.075, "PBEsol on the mesh": 0.076}, "spin_in_its_sphere_in_HSE06": {"s": 0.004, "p": 0.027}, "isotropic_a_MHz": {"HSE06": -8.44, "DD-PBE0": -8.4, "r²SCAN": -10.5, "PBEsol": -9.66, "PBEsol on the mesh": -9.69}, "core's_part_of_a_in_HSE06_MHz": 0.89, "axial_b_MHz": {"HSE06": -1.1, "DD-PBE0": -1.11, "r²SCAN": -1.15, "PBEsol": -1.05, "PBEsol on the mesh": -1.06}, "principal_values_in_HSE06_MHz": [-10.6, -7.72, -6.95], "axis_of_b_in_HSE06": "-0.29 0.81 0.51", "quadrupole_coupling_eQVzz/h_MHz": {"HSE06": -4.81, "DD-PBE0": -4.81, "r²SCAN": -4.63, "PBEsol": -4.56, "PBEsol on the mesh": -4.53}, "η_in_HSE06": 0.63}, {"nucleus": "¹⁷O", "count": 3, "place_Å": "-0.15 1.65 1.52", "from_the_nearest_atom_with_the_most_spin_Å": 2.25, "neighbours": "3 Ga at 1.84 to 2.03 Å and 1 Mn at 2.25 Å", "spin_on_each_atom": {"HSE06": 0.044, "DD-PBE0": 0.044, "r²SCAN": 0.048, "PBEsol": 0.053, "PBEsol on the mesh": 0.052}, "spin_in_its_sphere_in_HSE06": {"s": 0.004, "p": 0.018}, "isotropic_a_MHz": {"HSE06": -7.86, "DD-PBE0": -7.83, "r²SCAN": -9.39, "PBEsol": -8.81, "PBEsol on the mesh": -8.89}, "core's_part_of_a_in_HSE06_MHz": 0.58, "axial_b_MHz": {"HSE06": -1.29, "DD-PBE0": -1.29, "r²SCAN": -1.36, "PBEsol": -1.35, "PBEsol on the mesh": -1.31}, "principal_values_in_HSE06_MHz": [-10.4, -6.59, -6.55], "axis_of_b_in_HSE06": "0.00 0.77 0.64", "quadrupole_coupling_eQVzz/h_MHz": {"HSE06": 3.74, "DD-PBE0": 3.74, "r²SCAN": 3.62, "PBEsol": 3.48, "PBEsol on the mesh": 3.42}, "η_in_HSE06": 0.85}, {"nucleus": "⁶⁹Ga", "count": 2, "place_Å": "-2.94 -1.53 -0.57", "from_the_nearest_atom_with_the_most_spin_Å": 3.37, "neighbours": "4 O at 1.80 to 1.87 Å", "spin_on_each_atom": {"HSE06": 0.005, "DD-PBE0": 0.005, "r²SCAN": 0.007, "PBEsol": 0.009, "PBEsol on the mesh": 0.008}, "spin_in_its_sphere_in_HSE06": {"s": 0.002, "p": 0.002, "d": 0.001}, "isotropic_a_MHz": {"HSE06": 8.64, "DD-PBE0": 8.36, "r²SCAN": 12.8, "PBEsol": 17.1, "PBEsol on the mesh": 15.2}, "axial_b_MHz": {"HSE06": 0.5, "DD-PBE0": 0.5, "r²SCAN": 0.48, "PBEsol": 0.48, "PBEsol on the mesh": 0.49}, "principal_values_in_HSE06_MHz": [9.65, 8.43, 7.85], "axis_of_b_in_HSE06": "0.67 0.73 0.16", "quadrupole_coupling_eQVzz/h_MHz": {"HSE06": 20.8, "DD-PBE0": 20.8, "r²SCAN": 20.3, "PBEsol": 20.3, "PBEsol on the mesh": 20.3}, "η_in_HSE06": 0.18}, {"nucleus": "⁶⁹Ga", "count": 2, "place_Å": "0.00 -3.05 0.06", "from_the_nearest_atom_with_the_most_spin_Å": 3.05, "neighbours": "6 O at 1.89 to 2.10 Å", "spin_on_each_atom": {"HSE06": 0.002, "DD-PBE0": 0.002, "r²SCAN": 0.003, "PBEsol": 0.004, "PBEsol on the mesh": 0.004}, "spin_in_its_sphere_in_HSE06": {"s": 0.002}, "isotropic_a_MHz": {"HSE06": 6.37, "DD-PBE0": 6.22, "r²SCAN": 8.65, "PBEsol": 11.2, "PBEsol on the mesh": 11.8}, "axial_b_MHz": {"HSE06": 0.6, "DD-PBE0": 0.6, "r²SCAN": 0.57, "PBEsol": 0.57, "PBEsol on the mesh": 0.57}, "principal_values_in_HSE06_MHz": [7.57, 5.9, 5.64], "axis_of_b_in_HSE06": "0.02 1.00 -0.06", "quadrupole_coupling_eQVzz/h_MHz": {"HSE06": -7.24, "DD-PBE0": -7.29, "r²SCAN": -6.63, "PBEsol": -6.25, "PBEsol on the mesh": -6.25}, "η_in_HSE06": 0.54}, {"nucleus": "⁶⁹Ga", "count": 2, "place_Å": "-0.12 -1.55 -2.88", "from_the_nearest_atom_with_the_most_spin_Å": 3.27, "neighbours": "4 O at 1.80 to 1.87 Å", "spin_on_each_atom": {"HSE06": 0.004, "DD-PBE0": 0.004, "r²SCAN": 0.005, "PBEsol": 0.007, "PBEsol on the mesh": 0.007}, "spin_in_its_sphere_in_HSE06": {"s": 0.001, "p": 0.002, "d": 0.001}, "isotropic_a_MHz": {"HSE06": 5.74, "DD-PBE0": 5.56, "r²SCAN": 8.17, "PBEsol": 11.0, "PBEsol on the mesh": 11.2}, "axial_b_MHz": {"HSE06": 0.47, "DD-PBE0": 0.47, "r²SCAN": 0.44, "PBEsol": 0.44, "PBEsol on the mesh": 0.45}, "principal_values_in_HSE06_MHz": [6.68, 5.58, 4.96], "axis_of_b_in_HSE06": "0.14 0.28 0.95", "quadrupole_coupling_eQVzz/h_MHz": {"HSE06": -19.8, "DD-PBE0": -19.9, "r²SCAN": -19.1, "PBEsol": -18.7, "PBEsol on the mesh": -18.6}, "η_in_HSE06": 0.61}, {"nucleus": "⁶⁹Ga", "count": 2, "place_Å": "-1.50 1.53 2.76", "from_the_nearest_atom_with_the_most_spin_Å": 3.49, "neighbours": "4 O at 1.84 Å", "spin_on_each_atom": {"HSE06": 0.002, "DD-PBE0": 0.002, "r²SCAN": 0.003, "PBEsol": 0.004, "PBEsol on the mesh": 0.004}, "spin_in_its_sphere_in_HSE06": {"s": 0.001, "p": 0.001}, "isotropic_a_MHz": {"HSE06": 3.41, "DD-PBE0": 3.29, "r²SCAN": 4.92, "PBEsol": 6.0, "PBEsol on the mesh": 7.17}, "axial_b_MHz": {"HSE06": 0.39, "DD-PBE0": 0.39, "r²SCAN": 0.36, "PBEsol": 0.36, "PBEsol on the mesh": 0.36}, "principal_values_in_HSE06_MHz": [4.18, 3.25, 2.8], "axis_of_b_in_HSE06": "-0.54 0.31 0.78", "quadrupole_coupling_eQVzz/h_MHz": {"HSE06": -15.5, "DD-PBE0": -15.6, "r²SCAN": -15.2, "PBEsol": -15.2, "PBEsol on the mesh": -15.2}, "η_in_HSE06": 0.75}], "agreement_between_methods": {"about": "Each is against HSE06. The overlap is 1 − Σ|s − s′|/Σ(|s| + |s′|) over all atoms, and is 1 where their spins are the same. The counts and the mean are over the shells above that have a principal value of 5 MHz or more in HSE06, and the mean is of the changes' sizes, in the principal value whose axis lies nearest to that of HSE06's largest. DD-PBE0 has nearly HSE06's share of exact exchange in this host, so their agreement is little test.", "DD-PBE0": {"overlap_of_the_atoms'_spins": 1.0, "shells_with_the_same_sign_of_a": "7 of 7", "same_strongest_shell": true, "mean_change_in_the_largest_principal_value_percent": 1}, "r²SCAN": {"overlap_of_the_atoms'_spins": 0.99, "shells_with_the_same_sign_of_a": "7 of 7", "same_strongest_shell": true, "mean_change_in_the_largest_principal_value_percent": 26}, "PBEsol": {"overlap_of_the_atoms'_spins": 0.97, "shells_with_the_same_sign_of_a": "7 of 7", "same_strongest_shell": true, "mean_change_in_the_largest_principal_value_percent": 41}}, "host_crystal": {"space_group": "C2/m", "primitive_cell_Å": ["0.0000 3.0398 0.0000", "-1.3888 0.0000 5.6410", "6.1283 -1.5199 0.0022"], "supercell_matrix": [[-2, -2, -1], [-4, 1, 0], [1, -1, -2]], "nearest_image_Å": 12.6}, "run_times": ["a rough start in PBEsol or PBEsol+U, an HSE06 relaxation, and the couplings in HSE06 and then in the three other methods, and in PBEsol on a mesh, in VASP (170 atoms): 21,837 s on 32 vCPUs (Intel Xeon)."]}